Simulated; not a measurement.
{"formula": "CuRuO3", "space_group": "Im-3", "property": "magnetic ground state among collinear orders", "method": {"name": "r²SCAN+U (U = 3 eV on Cu)", "program": "dft", "known_error": "It can choose the wrong order, or give one to a crystal that really has none, and on three antiferromagnets of divalent Cu in our tests, r²SCAN with a U made the strongest coupling 1.3 to 1.9 times the measured one. Its competing phases and elements may have used any of our builds. Put on one zero, their energies agreed within 0.13 meV per atom in nine of ten, but about one magnetic run in fifty ended in another state."}, "notes": ["The moments are spins alone, and a site's is that within a sphere whose radius is about 0.4 of its atom's shortest bond. That holds only a third to three quarters of a 4d or 5d ion's spin.", "A label such as Cu1 counts that element's sites, in the structure's order."], "caution": "Some of these results are doubtful; see the notes after them.", "structure": {"cell": {"a": 7.389}, "sites": [["Cu", "2a", 0, 0, 0], ["Cu", "6b", 0, 0.5, 0.5], ["Ru", "8c", 0.25, 0.25, 0.25], ["O", "24g", 0, 0.1769, 0.3094]], "relaxed_in": "r²SCAN+U (U = 3 eV on Cu)", "starting_structure": "a calculated one from the Open Quantum Materials Database"}, "values": {"magnetic_order": "ferrimagnetic", "kind_of_order_is_decided_in_this_method": true, "net_moment_μB_per_formula_unit": 1.5, "magnetisation_T": 0.35, "site_moments_μB": {"Cu1": 0.06, "Cu2": -0.53, "Ru": 1.11, "O": 0.13}, "spin_polarisation_at_fermi_level_percent": -100, "whole_band_gap_of_the_insulating_spin_eV": 1.0, "list_of_orders": [{"order": "the ground state's order (spins opposed in all of the Cu2–Ru pairs at 3.20 Å, none of the Cu2–Cu2 pairs at 3.69 Å and none of the Ru–Ru pairs at 3.69 Å)", "energy_meV_per_magnetic_atom": 0}, {"order": "spins opposed in half of the Cu2–Ru pairs at 3.20 Å, all of the Cu2–Cu2 pairs at 3.69 Å and 1/3 of the Ru–Ru pairs at 3.69 Å", "energy_meV_per_magnetic_atom": 46}, {"order": "spins opposed in 1/3 of the Cu2–Ru pairs at 3.20 Å, 2/3 of the Cu2–Cu2 pairs at 3.69 Å and none of the Ru–Ru pairs at 3.69 Å", "energy_meV_per_magnetic_atom": 49}]}, "ground_state": {"method": "r²SCAN+U", "program": "dft", "energy_above_hull_meV_per_atom": 89}, "notes_on_the_results": {"notes": ["By their coarse meshes of k-points, the list's energies can be several meV off.", "The polarisation is averaged over about 0.1 eV, and is negative since it favours the minority spin.", "Spins are opposed in all of the Cu2–Ru pairs at 3.20 Å and in none of the Cu2–Cu2 pairs at 3.69 Å.", "This is the lowest state found from 13 collinear starts. The list's distances and energies, per magnetic atom, are from rougher runs with fewer k-points, on the structure relaxed from parallel spins. Some spins of a parallel start turned over by themselves, so there is no relaxed parallel state to compare with. One of the rougher runs did end with its spins parallel, at +90 on the list's scale. The list leaves out further states, from +51 up. The atoms that count as magnetic here are 3/4 of the Cu and all of the Ru.", "The electrons with a U may settle in several states, and this is the lowest that a search found in this cell.", "It is a half-metal, with its gap in the majority spin.", "The crystal comes out as a metal with its U, which suits insulators: a U favours moments, and an order of charges or orbitals that would open a gap can be missed.", "The ground state leaves out spin–orbit coupling, which is strong on Ru, and can change or remove the moments, and with them the order and any gap."]}}